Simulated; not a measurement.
{"material": "amorphous Si₄O₅N₂", "defect": "F in place of N", "method": "These results are calculated by density functional theory, in the hybrid HSE06 unless a key names another functional. The film is modelled by 6 periodic cells, with no surface, which were chosen from 32 for a low energy, a wide gap and few dangling bonds. First learned NEP potentials quenched them from the melt at about 4 K/ps and a chosen density, with springs against gas molecules, and the learned PET-MAD-S 1.6 annealed those. r²SCAN then aged each by keeping whichever of over 100 local disturbances lowered it, and r²SCAN+rVV10 relaxed it to zero stress. Plain r²SCAN then relaxed its atoms once more. Each site is a random N atom of a cell. The film only relaxes about the defect, and isn't melted or annealed with it, so an impurity that was there during growth may be bonded otherwise. Our plane-wave PAW DFT code relaxed each charge at fixed volume and spin, first in r²SCAN (500 eV) from distorted starts and from the neighbouring charges' structures, and then in HSE06 (450 eV) from the best of those, at the k-point (¼, ¼, ¼), with Γ too for the band edges. Spin–orbit coupling and zero-point motion are left out. Charged cells have Kumagai and Oba's correction, and vertical levels that of Gake et al., both in our own code, with the film's dielectric constants from perturbation theory in r²SCAN, at Γ in one to three of its cells.", "known_error": "In our tests, mostly on vacancies, H and main-group guests in oxides and nitrides, a site's thermodynamic level in HSE06 moved by 0.05 eV in VASP at the same structures (root mean square), by 0.2 in a cell four times as large, and by 0.2 with 60% more starts, which moved a mean of six sites by 0.1. Most hardly moved, and a few by 1 eV or more. Those starts moved HSE06's vertical levels by 0.4 eV, and formation energies in both HSE06 and r²SCAN by 0.2, apart from two sites in Si₃N₄. Where we compared them, HSE06's gaps of such cells lay from about 1.5 eV under measured ones (SiO₂ and AlN) to about 1 over (Nb₂O₅), so whether a level near an edge is in a real film's gap isn't settled.", "check_against_measurements": "We found no measured level of an identified defect in an amorphous nitride. In HSE06, eleven vertical levels in amorphous oxides were 0.9 eV from measured absorption, photoemission and detrapping energies (root mean square), which misses our bar of 0.6, though an absorption also has the attraction that these leave out. The error in a change was 1.2 eV, against 2.1 for predicting none. HSE06's thermodynamic levels in two silicate glasses failed against redox potentials in melts: under 80% of pairs were in order, and changes were worse than predicting none. A melt compensates each charge and these cells don't, and the errors follow the defect's charge, by about 1 eV for each unit.", "warnings": ["Some of these results are doubtful; see the notes after them."], "definitions": "A level is the Fermi level at which two relaxed charges are equal in energy, whatever barrier lies between them. A vertical level keeps the atoms of its first charge, and has no attraction between electron and hole. Each method's edges are its own highest filled and lowest empty levels of the same cell with nothing added. They can be tail states, and they and the film's own traps can lie on the miscoordinated atoms that a fast quench leaves. U is the level at which a charge gains an electron less that at which it loses one. It is given only at sites where every carrier is on or beside the defect, so its mean needn't be the difference of the mean levels. A carrier counts as spread if under about half of it lies in a sphere of 15 atoms' volume. So small a cell can't hold a shallow, hydrogen-like state. A state with no unpaired electron is spin-restricted. Each method has its own state of each charge, which is the lowest that it found, except that one with a spread carrier has to be 0.7 eV lower to count, and one with a carrier trapped elsewhere 0.5 eV. Charges that weren't tried can be lower, as the film itself can trap further carriers. A bond is any contact within 0.45 Å of the covalent radii's sum that no third atom bridges at over 80°. Formation energies have the Fermi level at the method's own valence edge, and exchange atoms with F₂ molecules and N₂ molecules. They leave out what the glass itself gained, where undoing the defect shows a gain. An atom's spin or share is that in its Voronoi cell.", "charges_tried": ["+2", "+1", "0", "−1"], "site": "6 of 6", "place_angstrom": [9.09, 8.79, 10.3], "bonds_of_the_N_that_was_there_in_r2scan": "Si at 1.70, Si at 1.74, Si at 1.74 Å", "the_host_cells_atoms_by_number_of_bonds_in_r2scan": {"N": {"2": 1, "3": 19}, "O": {"2": 50}, "Si": {"3": 1, "4": 39}}, "structure_before_relaxing_made_from_the_r2scan_host": {"lattice_angstrom": [[11.639, 0.125, -0.219], [0.125, 11.409, -0.137], [-0.219, -0.137, 11.221]], "positions_angstrom": {"N1": [8.12, 10.41, 4.03], "N2": [9.36, 0.56, 6.52], "N3": [5.11, 6.68, 9.82], "N4": [4.92, 9.62, 1.82], "N5": [10.39, 4.58, 4.05], "N6": [7.69, 3.04, 0.42], "N7": [8.94, 5.2, 1.93], "N8": [-0.1, 7.8, 9.24], "N9": [3.77, 2.01, 8.81], "N10": [6.03, 2.82, 7.15], "N11": [2.62, 10.43, 1.35], "N12": [6.72, 1.04, 2.52], "N13": [0.15, 7.5, 0.45], "N14": [10.82, 1.34, 8.37], "N15": [5.14, 2.8, 1.83], "N16": [5.77, 8.65, 4.25], "N17": [6.52, 9.17, 8.76], "N18": [7.24, 10.09, 6.27], "N19": [10.32, 3.21, 6.05], "O20": [1.63, 0.79, 9.92], "O21": [9.0, 10.52, 8.47], "O22": [10.14, 2.74, 1.54], "O23": [1.78, 6.83, 2.58], "O24": [3.99, 0.15, 11.02], "O25": [11.39, 1.98, 3.76], "O26": [6.8, 8.66, 0.02], "O27": [10.94, 6.97, 2.81], "O28": [6.47, 1.94, 9.36], "O29": [1.51, 8.33, 7.02], "O30": [6.81, 4.61, 9.1], "O31": [7.72, 3.83, 5.15], "O32": [6.71, 7.11, 2.31], "O33": [9.65, 4.24, 10.77], "O34": [1.25, 3.5, 5.06], "O35": [3.26, 4.7, 9.05], "O36": [4.26, 7.05, 2.67], "O37": [3.21, 3.71, 6.64], "O38": [8.88, 7.87, 1.41], "O39": [0.13, 2.66, 10.81], "O40": [3.54, 6.96, 7.78], "O41": [3.2, 2.75, 0.05], "O42": [8.24, 10.43, 1.23], "O43": [1.72, 5.82, 6.23], "O44": [9.09, 5.71, 6.29], "O45": [4.17, 9.08, 10.32], "O46": [1.31, 2.94, 8.44], "O47": [11.62, 4.85, 1.42], "O48": [5.34, 0.11, 7.84], "O49": [7.44, 6.06, 0.03], "O50": [4.67, 9.39, 6.62], "O51": [8.29, 7.85, 5.11], "O52": [3.16, 5.06, 4.18], "O53": [0.12, 10.09, -0.1], "O54": [5.31, 2.63, 4.48], "O55": [4.01, 0.62, 3.23], "O56": [0.45, 9.22, 2.4], "O57": [0.14, 0.42, 1.9], "O58": [3.25, 4.86, 1.61], "O59": [8.62, 7.87, 7.78], "O60": [3.39, 7.6, 5.29], "O61": [9.38, 0.69, 2.84], "O62": [10.71, 7.83, 6.32], "O63": [7.2, 1.27, 5.3], "O64": [5.22, 4.52, -0.13], "O65": [11.38, 10.12, 7.49], "O66": [0.38, 5.12, 10.25], "O67": [3.37, 9.87, 4.19], "O68": [2.34, 6.84, 10.17], "O69": [8.63, 2.96, 8.0], "Si70": [11.46, 4.39, -0.17], "Si71": [0.51, 1.89, 9.44], "Si72": [4.17, 3.78, 0.84], "Si73": [3.1, 5.95, 2.8], "Si74": [10.68, 1.49, 2.4], "Si75": [2.38, 4.53, 5.5], "Si76": [6.56, 2.73, 5.54], "Si77": [10.83, 8.68, 10.42], "Si78": [4.06, 10.2, 0.36], "Si79": [3.13, 1.33, 10.28], "Si80": [7.97, 6.51, 1.48], "Si81": [9.78, 2.12, 7.2], "Si82": [5.96, 10.03, 7.37], "Si83": [7.32, 9.12, 4.83], "Si84": [7.12, 3.17, 8.47], "Si85": [9.25, 4.4, 5.37], "Si86": [10.52, 5.41, 2.57], "Si87": [3.54, 6.28, 9.24], "Si88": [11.34, 3.29, 4.67], "Si89": [5.46, 8.11, 2.62], "Si90": [0.43, 7.6, 2.13], "Si91": [8.14, 11.36, 5.52], "Si92": [6.05, 5.34, 10.33], "Si93": [9.06, 3.79, 0.85], "Si94": [4.32, 8.9, 5.12], "Si95": [8.29, 9.09, 8.79], "Si96": [2.52, 7.18, 6.57], "Si97": [2.87, 3.36, 8.21], "Si98": [8.32, 9.03, 0.45], "Si99": [0.73, 6.69, 10.3], "Si100": [0.03, 8.41, 7.64], "Si101": [8.13, 11.3, 2.59], "Si102": [9.18, 7.32, 6.36], "Si103": [0.88, 10.41, 1.33], "Si104": [5.59, 8.34, 9.97], "Si105": [10.26, 11.23, 7.73], "Si106": [6.69, 2.3, 1.39], "Si107": [5.2, 1.7, 3.16], "Si108": [5.31, 1.65, 8.22], "Si109": [3.7, 10.49, 2.74], "F110": [9.09, 8.79, 10.3]}}, "gap_in_hse06_ev": 5.7, "gap_in_r2scan_ev": 4.69, "levels": [{"charges": "+2/+1", "above_valence_edge_in_hse06_ev": 2.56, "below_conduction_edge_in_hse06_ev": 3.14, "above_valence_edge_in_r2scan_ev": 1.91, "notes_on_hse06": ["Here a carrier lies mainly on the film's atoms beyond the defect's first neighbours at charge +1, in a trap that the film has anyway or that the defect made."]}, {"charges": "+1/0", "above_valence_edge_in_hse06_ev": 1.5, "below_conduction_edge_in_hse06_ev": 4.2, "above_valence_edge_in_r2scan_ev": 0.89, "notes_on_hse06": ["Here a carrier lies mainly on the film's atoms beyond the defect's first neighbours at charge +1, in a trap that the film has anyway or that the defect made."]}, {"charges": "0/−1", "above_valence_edge_in_hse06_ev": 4.42, "below_conduction_edge_in_hse06_ev": 1.28, "above_valence_edge_in_r2scan_ev": 3.63, "notes_on_hse06": ["Here a carrier lies mainly on the film's atoms beyond the defect's first neighbours at charge −1, in a trap that the film has anyway or that the defect made."]}, {"charges": "+2/0", "above_valence_edge_in_hse06_ev": 2.03, "below_conduction_edge_in_hse06_ev": 3.67, "above_valence_edge_in_r2scan_ev": 1.4}], "states_in_hse06": [{"charge": "+2", "unpaired_electrons": 0, "lowest_of_the_charges_tried_at_fermi_levels": "below 2.03 eV", "formation_energy_in_hse06_ev": -5.38, "formation_energy_in_r2scan_ev": -4.1, "correction_included_in_hse06_ev": 1.21, "bonds_of_the_added_F": "Si at 1.75, Si at 1.77 Å", "unpaired_electrons_tried_in_either_method": [0], "starts": {"HSE06": 2, "r²SCAN": 8}, "largest_force_ev_per_angstrom": 0.027, "relaxed_positions_of_atoms_that_moved_over_0.15_angstrom": {"N10": [6.0, 3.02, 7.16], "N11": [2.74, 10.55, 1.32], "N13": [0.36, 7.56, 0.49], "N17": [6.17, 9.26, 8.5], "O21": [8.92, 10.34, 8.51], "O23": [1.95, 6.91, 2.64], "O25": [11.24, 1.9, 3.86], "O26": [7.12, 8.65, -0.48], "O32": [6.99, 7.53, 2.31], "O34": [1.26, 3.5, 4.89], "O35": [3.18, 4.73, 8.91], "O36": [4.49, 6.95, 2.6], "O38": [9.05, 7.7, 1.01], "O42": [8.06, 10.26, 1.33], "O48": [5.24, 0.34, 7.55], "O49": [7.14, 6.0, 0.27], "O50": [4.35, 9.64, 6.42], "O53": [0.38, 10.23, -0.1], "O55": [4.13, 0.62, 3.33], "O57": [0.26, 0.51, 1.96], "O59": [8.34, 7.84, 7.71], "O61": [9.46, 0.47, 2.66], "O62": [10.57, 7.83, 6.44], "O63": [7.06, 1.28, 5.43], "O64": [5.1, 4.44, -0.27], "O67": [3.25, 9.82, 4.0], "Si77": [11.21, 8.79, 10.51], "Si82": [5.59, 10.22, 7.22], "Si90": [0.58, 7.64, 2.19], "Si94": [4.16, 8.93, 4.99], "Si95": [7.79, 9.33, 7.93], "Si103": [1.03, 10.52, 1.4], "Si104": [5.57, 8.31, 9.81], "Si108": [5.25, 1.82, 8.17], "F110": [9.51, 9.24, 10.69]}}, {"charge": "+1", "unpaired_electrons": 1, "carriers": "some trapped elsewhere in the film", "formation_energy_in_hse06_ev": -2.82, "formation_energy_in_r2scan_ev": -2.2, "correction_included_in_hse06_ev": 0.49, "bonds_of_the_added_F": "Si at 1.58 Å", "atoms_with_most_spin": [{"atom": "Si80", "spin": 0.63, "from_the_added_atom_angstrom": 4.8, "bonds": "O at 1.60, O at 1.66, N at 1.73 Å"}], "other_minima": [{"uncorrected_energy_over_this_in_hse06_ev": 0.58, "unpaired_electrons": 1, "carriers": "on or beside the defect"}, {"uncorrected_energy_over_this_in_hse06_ev": 0.99, "unpaired_electrons": 1}], "unpaired_electrons_tried_in_either_method": [1], "starts": {"HSE06": 4, "r²SCAN": 15}, "largest_force_ev_per_angstrom": 0.039, "relaxed_positions_of_atoms_that_moved_over_0.15_angstrom": {"N1": [8.08, 10.49, 4.19], "N2": [9.3, 0.53, 6.65], "N10": [5.99, 3.0, 7.16], "N13": [0.32, 7.53, 0.52], "N17": [6.22, 9.21, 8.55], "N18": [7.22, 10.02, 6.43], "O21": [9.04, 10.21, 8.46], "O23": [1.93, 6.86, 2.65], "O25": [11.22, 1.86, 3.84], "O26": [6.99, 8.62, -0.3], "O29": [1.41, 8.2, 7.06], "O32": [7.0, 7.46, 2.33], "O34": [1.25, 3.46, 4.89], "O36": [4.48, 6.98, 2.64], "O38": [9.59, 9.06, -0.36], "O42": [8.02, 9.97, 1.66], "O48": [5.26, 0.3, 7.61], "O49": [7.21, 5.99, 0.22], "O50": [4.4, 9.61, 6.45], "O53": [0.28, 10.15, -0.07], "O57": [0.27, 0.49, 1.94], "O59": [8.31, 7.75, 7.7], "O61": [9.45, 0.44, 2.56], "O62": [10.57, 7.88, 6.47], "O63": [7.07, 1.26, 5.49], "O64": [5.15, 4.42, -0.26], "O67": [3.27, 9.82, 4.02], "Si77": [10.96, 8.73, 10.59], "Si80": [8.09, 6.63, 1.39], "Si82": [5.63, 10.17, 7.28], "Si90": [0.58, 7.62, 2.19], "Si94": [4.19, 8.93, 5.0], "Si95": [7.84, 9.26, 7.95], "Si98": [8.17, 9.65, 0.11], "Si108": [5.26, 1.79, 8.19], "F110": [7.68, 10.89, 10.61]}}, {"charge": "0", "unpaired_electrons": 0, "carriers": "on or beside the defect", "lowest_of_the_charges_tried_at_fermi_levels": "above 2.03 eV and below 4.42 eV", "formation_energy_in_hse06_ev": -1.33, "formation_energy_in_r2scan_ev": -1.3, "bonds_of_the_added_F": "Si at 1.59 Å", "shortest_new_or_shortened_unbridged_contacts_between_the_films_cations": ["Si95–Si98 at 2.34 Å"], "unpaired_electrons_tried_in_either_method": [0, 2], "starts": {"HSE06": 1, "r²SCAN": 20}, "largest_force_ev_per_angstrom": 0.01, "relaxed_positions_of_atoms_that_moved_over_0.15_angstrom": {"N3": [5.06, 6.61, 9.67], "N8": [0.17, 7.88, 9.3], "N11": [2.87, 10.7, 1.55], "N13": [0.5, 7.57, 0.49], "N17": [6.24, 9.24, 8.75], "O21": [8.95, 10.44, 8.62], "O23": [1.99, 6.87, 2.69], "O25": [11.19, 1.93, 3.82], "O26": [6.55, 8.51, 0.0], "O27": [11.07, 7.03, 2.74], "O29": [1.35, 8.32, 6.76], "O32": [7.09, 7.43, 2.41], "O34": [1.22, 3.53, 4.81], "O35": [3.26, 4.66, 8.76], "O36": [4.56, 6.91, 2.57], "O37": [3.1, 3.5, 6.49], "O38": [8.93, 7.75, 0.66], "O40": [3.3, 7.09, 7.82], "O42": [8.07, 10.22, 1.18], "O44": [9.1, 5.73, 6.45], "O45": [3.98, 9.0, 10.46], "O48": [5.27, 0.2, 7.68], "O49": [7.07, 5.91, 0.29], "O51": [8.22, 7.85, 5.32], "O53": [0.98, 10.19, -0.11], "O54": [5.47, 2.8, 4.41], "O55": [4.31, 0.6, 3.54], "O56": [0.69, 9.28, 2.41], "O57": [0.26, 0.5, 1.93], "O59": [8.43, 7.85, 8.04], "O61": [9.48, 0.41, 2.57], "O62": [10.54, 7.89, 6.58], "O64": [5.07, 4.38, -0.31], "O68": [2.42, 6.57, 10.25], "Si73": [3.29, 5.92, 2.79], "Si77": [11.53, 8.89, 10.52], "Si89": [5.63, 8.14, 2.62], "Si90": [0.66, 7.65, 2.18], "Si95": [8.0, 9.14, 8.97], "Si97": [2.81, 3.27, 8.08], "Si98": [8.12, 9.03, 0.07], "Si101": [8.15, 11.16, 2.5], "Si102": [9.04, 7.34, 6.62], "Si103": [1.19, 10.55, 1.47], "Si104": [5.37, 8.3, 9.93], "Si107": [5.38, 1.73, 3.19], "Si109": [3.94, 10.55, 2.87], "F110": [10.09, 9.5, 10.79]}}, {"charge": "−1", "unpaired_electrons": 1, "carriers": "some trapped elsewhere in the film", "lowest_of_the_charges_tried_at_fermi_levels": "above 4.42 eV", "formation_energy_in_hse06_ev": 3.09, "formation_energy_in_r2scan_ev": 2.32, "correction_included_in_hse06_ev": 0.37, "bonds_of_the_added_F": "Si at 1.59 Å", "shortest_new_or_shortened_unbridged_contacts_between_the_films_cations": ["Si95–Si98 at 2.34 Å"], "atoms_with_most_spin": [{"atom": "Si106", "spin": 0.62, "from_the_added_atom_angstrom": 5.3, "bonds": "N at 1.62, N at 1.79, N at 1.80 Å"}], "other_minima": [{"uncorrected_energy_over_this_in_hse06_ev": 0.89, "unpaired_electrons": 1, "carriers": "on or beside the defect"}], "unpaired_electrons_tried_in_either_method": [1], "starts": {"HSE06": 3, "r²SCAN": 13}, "largest_force_ev_per_angstrom": 0.025, "relaxed_positions_of_atoms_that_moved_over_0.15_angstrom": {"N3": [5.07, 6.6, 9.68], "N4": [5.06, 9.64, 1.88], "N8": [0.21, 7.89, 9.3], "N11": [2.9, 10.73, 1.58], "N12": [6.9, 1.0, 2.48], "N13": [0.52, 7.57, 0.49], "N15": [5.14, 2.56, 1.69], "N17": [6.25, 9.23, 8.76], "O21": [8.96, 10.44, 8.61], "O23": [2.02, 6.84, 2.66], "O24": [3.97, 0.06, 10.85], "O25": [11.22, 1.93, 3.82], "O26": [6.57, 8.51, 0.01], "O27": [11.1, 7.02, 2.74], "O29": [1.35, 8.33, 6.75], "O32": [7.12, 7.46, 2.41], "O34": [1.23, 3.56, 4.78], "O35": [3.29, 4.66, 8.69], "O36": [4.58, 6.91, 2.56], "O37": [3.1, 3.48, 6.46], "O38": [8.95, 7.72, 0.64], "O40": [3.28, 7.12, 7.86], "O42": [8.14, 10.18, 1.21], "O44": [9.14, 5.74, 6.47], "O45": [3.98, 8.97, 10.49], "O48": [5.3, 0.2, 7.67], "O49": [7.04, 5.93, 0.31], "O51": [8.22, 7.84, 5.34], "O52": [3.33, 5.05, 4.18], "O53": [1.05, 10.18, -0.08], "O54": [5.54, 2.84, 4.34], "O55": [4.42, 0.6, 3.59], "O56": [0.74, 9.27, 2.42], "O57": [0.28, 0.5, 1.93], "O58": [3.37, 4.75, 1.63], "O59": [8.44, 7.85, 8.06], "O61": [9.54, 0.35, 2.62], "O62": [10.54, 7.92, 6.59], "O64": [5.05, 4.37, -0.34], "O65": [11.38, 10.18, 7.65], "O66": [0.15, 5.15, 10.21], "O68": [2.41, 6.48, 10.26], "Si72": [4.19, 3.61, 0.81], "Si73": [3.34, 5.9, 2.77], "Si77": [11.58, 8.9, 10.53], "Si89": [5.65, 8.15, 2.62], "Si90": [0.7, 7.63, 2.18], "Si95": [8.0, 9.15, 8.98], "Si97": [2.81, 3.27, 8.06], "Si98": [8.13, 9.02, 0.08], "Si101": [8.17, 11.16, 2.51], "Si102": [9.05, 7.34, 6.64], "Si103": [1.23, 10.56, 1.5], "Si104": [5.38, 8.28, 9.95], "Si106": [6.64, 1.88, 0.95], "Si107": [5.48, 1.74, 3.12], "Si109": [4.0, 10.6, 2.9], "F110": [10.14, 9.51, 10.76]}}], "notes_on_the_results": {"warnings": ["HSE06 often shares a hole between two O in silica, as at five of our six sites of Al there, where spin resonance finds it on one.", "In Si₃N₄, in both HSE06 and r²SCAN, a longer search lowered a few sites of defects in place of N by 2 eV or more, as the network rebonded about them, so these formation energies are the least settled."]}}